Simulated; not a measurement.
{"formula": "Be2C", "space_group": "Fm-3m", "property": "effective masses", "method": {"name": "r²SCAN without spin–orbit coupling or phonons, as the bare bands' conductivity masses, averaged over each edge's carriers at 300 K", "program": "The DFT code and BoltzTraP2 26.3.1", "known_error": "In our tests against HSE06 with spin–orbit coupling, r²SCAN's mean masses were 8% off for the electrons of 12 semiconductors and 13% off for the holes of nine, which were mostly too light."}, "notes": ["The distance to the next band is the least at one k-point, among the states within 0.1 eV of the edge.", "The remaining notes are on the crystal's structure and ground state.", "The gap in r²SCAN is typically 20 to 30% too narrow, by our tests."], "values": {"electron_mass_mₑ": 0.3, "electron_density_of_states_mass_mₑ": 0.68, "effective_density_of_conduction_states_at_300_K_per_cm3": 1.4e+19, "conduction_bottom_at": "X", "distance_to_the_next_conduction_band_eV": 4.55, "hole_mass_mₑ": 0.41, "hole_density_of_states_mass_mₑ": 1.5, "effective_density_of_valence_states_at_300_K_per_cm3": 4.7e+19, "valence_top_at": "Γ", "distance_to_the_next_valence_band_eV": 0.0}, "structure": {"cell": {"a": 4.321}, "sites": [["Be", "8c", 0.25, 0.25, 0.25], ["C", "4a", 0, 0, 0]], "relaxed_in": "r²SCAN", "starting_structure": "a measured one from the Crystallography Open Database"}, "ground_state": {"method": "r²SCAN", "program": "dft", "energy_above_hull_meV_per_atom": 0, "magnetic_order": "none"}, "notes_on_the_results": {"notes": ["Three bands meet at the valence top."]}, "run_times": {"this_property": ["r²SCAN single point with band energies, 6 runs (3 atoms, 432 k-points): from 5 s (bands at 104 k-points) to 6 s (bands at 320 k-points) on 4 vCPUs, summing to 35 s.", "BoltzTraP2, band interpolation and Boltzmann transport (3 atoms, 4 bands, 604 irreducible k-points): 2.6 min on 4 vCPUs (AMD EPYC).", "Together these used 13 vCPU-minutes."]}}